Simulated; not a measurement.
{"formula": "Na5IO4Cl2", "space_group": "Amm2", "property": "spin–orbit splittings at the band edges", "method": {"name": "r²SCAN with spin–orbit coupling", "program": "dft", "known_error": "In our tests on 11 semiconductors with no atom heavier than tellurium, r²SCAN's split-off energies were typically 5% under the measured ones (in Carrier and Wei, arXiv:cond-mat/0403409), while its gaps are usually too narrow, and its spin splittings have had only one test against measurement (Sakano et al., arXiv:1205.3005)."}, "notes": ["The bands, and so the gap, were made self-consistent with spin–orbit coupling, with no atom moved.", "Coordinates of k are in the reciprocal axes of the conventional cell.", "The remaining notes are on the crystal's structure and ground state.", "The gap in r²SCAN is typically 20 to 30% too narrow, by our tests."], "structure": {"cell": {"a": 6.905, "b": 10.681, "c": 6.294}, "sites": [["Na", "2a", 0, 0, 0], ["Na", "8f", 0.2811, 0.198, 0.35], ["I", "2b", 0.5, 0, 0.0216], ["Cl", "4d", 0, 0.1661, 0.6639], ["O", "4c", 0.2834, 0, 0.1951], ["O", "4e", 0.5, 0.1824, 0.0472]], "relaxed_in": "r²SCAN", "starting_structure": "a calculated one from the Alexandria database"}, "values": {"r²SCAN_gap_without_the_coupling_eV": 3.72, "r²SCAN_gap_with_the_coupling_eV": 3.69, "valence_top_at": "zone-boundary point k = (0.5, 0, 0)", "conduction_bottom_at": "near k = (0.38, 0, 0)", "valence_spin_splitting_meV": 0, "valence_spin_splitting_coefficient_α_eV_Å": "under 0.05", "conduction_spin_splitting_meV": 52, "conduction_spin_splitting_coefficient_α_eV_Å": 0.24}, "ground_state": {"method": "r²SCAN", "program": "dft", "energy_above_hull_meV_per_atom": 94, "magnetic_order": "none"}, "notes_on_the_results": {"notes": ["Without the coupling, neither edge is a threefold level that lies clear of the other bands, so no split-off energy is given.", "Spins at the valence edge: the band's two branches lie within 1 meV of each other. Near the zone-boundary point k = (0.5, 0, 0) they have no splitting that is linear in k, or one with a coefficient under 0.05 eV Å. The fit gives about 0.023, which is too small to be resolved here.", "Spins at the conduction edge: the band's two branches lie 52 meV apart. The edge lies 0.114 Å⁻¹ from the zone-boundary point k = (0.5, 0, 0), where time reversal makes them meet, and 13 meV lower than the band there. Near that point they part by 2αk, with a linear coefficient α of 0.24 eV Å along [1 0 0] and next to nothing across it. The spins keep mostly to one axis, along [0 1 0]. Their component along it makes up 100% of their squared length, with each direction of k weighted by its splitting squared. Rashba's pattern makes up 52% of the spins' squared length, with the same weights."]}, "run_times": {"this_property": ["r²SCAN+SOC single point with band energies (12 atoms, 48 k-points, with a search for the band edges over many further k-points): 40 s on 16 vCPUs (Intel Xeon)."]}}